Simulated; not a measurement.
{"formula": "CaAl2O(BO3)2", "space_group": "R32", "property": "effective masses", "method": {"name": "r²SCAN without spin–orbit coupling or phonons, as the bare bands' conductivity masses, averaged over each edge's carriers at 300 K", "program": "The DFT code and BoltzTraP2 26.3.1", "known_error": "We have no test on bands as narrow as its holes', whose masses depend strongly on the functional, and whose real carriers often hop as small polarons, while in our tests the electrons' masses of 12 semiconductors were 8% off HSE06's."}, "notes": ["A carrier's mass is the harmonic mean over directions.", "The distance to the next band is the least at one k-point, among the states within 0.1 eV of the edge.", "Coordinates of k are in the reciprocal axes of the conventional cell.", "The remaining notes are on the crystal's structure and ground state.", "The gap in r²SCAN is typically 20 to 30% too narrow, by our tests."], "caution": "The crystal's structure or ground state is in some doubt; see the notes after the results.", "values": {"electron_mass_mₑ": 0.55, "electron_masses_by_direction_mₑ": {"in the ab plane": 0.58, "along c": 0.5}, "electron_density_of_states_mass_mₑ": 0.55, "effective_density_of_conduction_states_at_300_K_per_cm3": 1e+19, "conduction_bottom_at": "Γ", "distance_to_the_next_conduction_band_eV": 1.87, "hole_mass_mₑ": 7.6, "hole_masses_by_direction_mₑ": {"in the ab plane": 18, "along c": 3.5}, "hole_density_of_states_mass_mₑ": 21, "effective_density_of_valence_states_at_300_K_per_cm3": 2.4e+21, "valence_top_at": "zone-boundary point k = (0.5, 0, 0.5)", "distance_to_the_next_valence_band_eV": 0.0}, "structure": {"cell": {"a": 4.802, "c": 23.599}, "sites": [["Ca", "3a", 0, 0, 0], ["Al", "6c", 0, 0, 0.4289], ["B", "6c", 0, 0, 0.2675], ["O", "3b", 0, 0, 0.5], ["O", "18f", 0.0314, 0.4011, 0.9362]], "relaxed_in": "r²SCAN", "starting_structure": "a calculated one from the Open Quantum Materials Database"}, "ground_state": {"method": "r²SCAN", "program": "dft", "energy_above_hull_meV_per_atom": 28, "magnetic_order": "none"}, "notes_on_the_results": {"notes": ["The remaining notes are on the crystal's structure and ground state.", "Another structure of this formula, one from the Materials Project in space group R-3c, lies 8 meV per atom below the crystal."]}, "run_times": {"this_property": ["r²SCAN single point with band energies, 3 runs (12 atoms, 64 k-points): from 6 s (bands at 1 k-point) to 18 s (bands at 101 k-points) on 4 vCPUs (AMD EPYC), summing to 38 s.", "r²SCAN single point with band energies, 3 runs (12 atoms, 64 k-points): from 9 s to 15 s (both of those: bands at 320 k-points) on 16 vCPUs (AMD EPYC), summing to 37 s.", "BoltzTraP2, band interpolation and Boltzmann transport (12 atoms, 3 bands, 385 irreducible k-points): 4 s on 4 vCPUs (Intel Xeon).", "Together these used 13 vCPU-minutes."]}}